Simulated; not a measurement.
{"formula": "InBF4", "space_group": "Pnma", "property": "band gap", "method": {"name": "HSE06, without phonons or spin–orbit coupling, but for the values that name the coupling", "program": "dft", "known_error": "In our tests on ten ionic halides to which it gave 4 to 6 eV, HSE06 was 1.1 to 2.6 eV narrower than the measured band gap."}, "notes": ["HSE06's band edges were sought on its k-mesh, at points where the ground state's bands lie at or near their edges, and where its own levels pointed to a narrower gap. So a place that symmetry doesn't fix is usually taken from those bands, and is only rough.", "Coordinates of k are in the reciprocal axes of the conventional cell."], "values": {"band_gap_eV": 5.36, "gap_type": "indirect, but nearly direct", "valence_top_at": "near k = (0, 0.39, 0)", "conduction_bottom_at": "zone-boundary point k = (0, 0.5, 0.5)", "least_direct_gap_eV": 5.38, "least_direct_gap_at": "zone-boundary point k = (0, 0.5, 0.5)", "band_gap_with_spin_orbit_eV": 5.34}, "structure": {"cell": {"a": 9.054, "b": 5.606, "c": 7.282}, "sites": [["In", "4c", 0.184, 0.25, 0.1697], ["B", "4c", 0.0694, 0.25, 0.6844], ["F", "4c", 0.1858, 0.25, 0.557], ["F", "4c", 0.4333, 0.25, 0.9038], ["F", "8d", 0.0821, 0.0458, 0.7967]], "relaxed_in": "r²SCAN", "starting_structure": "a measured one from the Crystallography Open Database"}, "ground_state": {"method": "r²SCAN", "program": "dft", "energy_above_hull_meV_per_atom": 0, "band_gap_eV": 4.66, "magnetic_order": "none"}, "notes_on_the_results": {"notes": ["The gap with spin–orbit coupling is HSE06's, less the 0.02 eV that the coupling takes from the gap in r²SCAN on this structure."]}, "run_times": {"this_property": ["HSE06 single point with band energies (24 atoms, 18 k-points, bands at 4 k-points): 16 s on 16 vCPUs (AMD EPYC).", "r²SCAN+SOC single point with band energies (24 atoms, 24 k-points, with a search for the band edges over many further k-points): 21 s on 16 vCPUs (AMD EPYC).", "Together these used 9.9 vCPU-minutes.", "Of these, the runs added for a study of the band edges with spin–orbit coupling (methods run: r²SCAN+SOC) used 5.6 vCPU-minutes.", "A calculation may also rest on runs that weren't added for it."]}}